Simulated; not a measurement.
{"material": "amorphous Zn₅₉Sn₂₄In₁₇ oxide", "family": "amorphous oxide semiconductors", "design": {"base": "Zn", "second": "Sn", "second_percent": 24, "third": "In", "third_percent": 17, "fourth": null, "fourth_percent": 0}, "nominal_atomic_percent": {"In": 7.31, "O": 56.99, "Sn": 10.32, "Zn": 25.38}, "method": "One cell of this glass, which learned potentials quenched from the melt and DFT then relaxed. One cell's values scatter about the glass's. Springs kept the hot anions from pairing. So fast a quench leaves more disorder than a real glass has, and the composition may really crystallise or unmix. VASP then calculated the cells in r²SCAN+rVV10 at one k-point, without spin. A cell counts as relaxed if no force is over 0.15 eV/Å. A learned potential proposes how the ions follow a strain or a field, and directions in which it slides are pinned. That can leave one cell's modulus a fifth too high. The moduli are Voigt's averages, an upper bound. Neighbours are counted within 1.32 times the cation's usual distance to its three nearest anions, and their means are over the cations. The mean bond length averages each kind of bond's median. The formation energy is from the elements' crystals and molecules, whose runs had their own cutoff and k-meshes, with no correction. The electrons' responses are plain r²SCAN's. ε∞ is from our DFT code, by perturbation theory on a 3×3×3 mesh, with the cells as VASP had relaxed them. The ions' part of κ is VASP's, with Born charges from a finite field at one k-point. The spectrum is VASP's, of independent electrons on a 3×3×3 mesh, with the empty bands raised by HSE06's shift. Tauc's line is fitted where α is 30,000 to 200,000 per cm, and no gap is given where it ends well below the cells' lowest transitions. The index is at 633 nm, from our DFT code's ε∞, with that spectrum's dispersion.", "check_against_measurements": {"summary": "Against measurements on dense films and bulk glasses of oxides and oxynitrides, this method's mean error, and its root-mean-square error in a change, were: density 1% low and 5% (45 cases); Young's modulus 18% low and 21% (29 cases); index 1% high and 3% (34 cases); dielectric constant κ 3% low and 37% (76 cases); Tauc gap 13% low and 23% (31 cases, and 1 with no value). Over amorphous materials of all sorts, they were 1% high and 2% for 50 bond lengths, and 1% high and 13% for 53 coordination numbers. No formation energy or thermal conductivity was compared. Those cases had ε∞ from VASP's finite field at one k-point, so the index and κ with our DFT code's ε∞ haven't been compared with measurements.", "properties": {"density": {"bar": "met", "least_change_taken_as_resolved": "12%"}, "Young's modulus": {"bar": "missed, with an error in a change of 21% (23% among films), against a bar of 11% and 64% for predicting no change", "least_change_taken_as_resolved": "26%"}, "refractive index": {"bar": "missed, with an error in a change of 4.1% among films, against a bar of 3.5% and 19% for predicting no change", "least_change_taken_as_resolved": "7%"}, "dielectric constant κ": {"bar": "missed, with an error in a change of 37% (45% among films), against a bar of 15% and 90% for predicting no change", "least_change_taken_as_resolved": "57%"}, "mean bond length": {"bar": "missed, with an error in a change of 2.7% among films, against a bar of 2% and 22% for predicting no change", "least_change_taken_as_resolved": "4%"}, "mean coordination number": {"bar": "missed, with an error in a change of 13% (15% among films), against a bar of 10% and 69% for predicting no change", "least_change_taken_as_resolved": "17%"}}}, "atoms_in_the_cell": {"In": 8, "O": 57, "Sn": 10, "Zn": 25}, "density_g_per_cm3": 6.227, "youngs_modulus_gpa": 116.123, "mean_coordination": 4.884, "mean_bond_length_angstrom": 2.06, "formation_energy_ev_per_atom": -1.677, "static_dielectric_constant": 13.998, "refractive_index": 2.152, "bulk_modulus_gpa": 109.968, "shear_modulus_gpa": 43.853, "electronic_dielectric_constant": 4.349, "hse06_gap_between_levels_at_gamma_ev": 2.442, "failures": [], "structure_from_the_learned_potential": {"cubic_cell_side_angstrom": 10.811, "positions_angstrom": {"In": [[2.489, 7.997, 0.363], [9.366, 7.732, 9.425], [1.459, 8.611, 8.074], [9.467, 6.185, 4.186], [6.497, 9.251, 8.548], [9.544, 9.029, 6.417], [5.779, 9.795, 0.761], [6.62, 4.744, 10.004]], "O": [[1.165, 0.645, 1.436], [7.663, 0.378, 8.356], [8.541, 5.882, 10.131], [5.683, 1.128, 4.604], [10.656, 2.172, 4.012], [2.743, 4.364, 8.774], [10.197, 9.506, 8.416], [2.834, 2.014, 6.748], [6.12, 9.88, 6.541], [5.22, 3.025, 10.103], [8.281, 1.754, 2.634], [7.854, 3.111, 9.59], [4.886, 5.865, 10.032], [0.39, 4.983, 3.544], [6.908, 0.818, 0.532], [5.154, 10.675, 9.551], [10.401, 3.61, 1.066], [8.919, 7.197, 2.297], [6.018, 3.795, 5.054], [4.417, 8.28, 1.042], [2.506, 7.027, 5.246], [8.68, 5.512, 6.219], [6.579, 5.603, 1.356], [8.687, 10.714, 5.436], [10.755, 7.905, 4.091], [0.02, 4.04, 8.915], [5.261, 7.582, 7.362], [1.792, 10.738, 4.282], [6.123, 6.498, 4.657], [8.277, 2.358, 6.42], [4.346, 5.645, 2.862], [0.206, 1.344, 7.241], [8.308, 7.942, 5.092], [10.008, 0.944, 10.419], [6.626, 10.053, 2.793], [3.097, 3.058, 4.242], [0.776, 4.121, 6.354], [1.681, 6.095, 0.459], [3.841, 4.91, 6.4], [2.092, 1.795, 9.572], [0.086, 6.804, 8.248], [5.666, 2.078, 7.311], [2.766, 7.116, 8.751], [2.499, 3.186, 1.248], [8.284, 4.623, 3.525], [4.544, 0.492, 2.058], [8.039, 8.002, 7.758], [1.693, 8.554, 2.293], [3.922, 8.878, 4.538], [2.964, 10.053, 7.384], [2.096, 9.613, 9.927], [7.246, 8.59, 10.48], [9.624, 10.126, 2.515], [0.797, 9.178, 6.168], [5.582, 3.25, 2.339], [6.366, 5.253, 7.736], [10.625, 8.475, 0.152]], "Sn": [[4.382, 2.95, 5.838], [6.345, 1.446, 2.577], [4.265, 5.875, 8.139], [6.967, 0.846, 6.265], [6.336, 4.884, 3.322], [7.041, 6.829, 6.421], [6.435, 1.626, 9.446], [1.441, 2.895, 7.939], [1.809, 8.71, 4.394], [10.492, 8.352, 2.123]], "Zn": [[1.214, 3.427, 4.436], [3.252, 0.209, 9.068], [10.141, 5.159, 7.408], [1.999, 5.428, 5.886], [9.648, 0.632, 8.54], [7.76, 7.006, 0.825], [8.149, 9.522, 3.831], [4.824, 6.419, 1.097], [0.974, 4.888, 1.717], [0.497, 10.345, 10.684], [2.863, 1.239, 1.894], [3.697, 3.838, 2.59], [4.34, 9.128, 6.458], [1.356, 5.694, 9.405], [4.244, 6.845, 4.426], [7.304, 3.947, 6.557], [0.707, 2.204, 0.293], [8.833, 0.679, 1.106], [4.878, 10.255, 3.779], [9.465, 3.285, 2.807], [1.794, 0.361, 6.203], [0.29, 0.5, 3.172], [9.422, 4.056, 10.28], [3.375, 3.296, 10.304], [9.837, 1.656, 5.638]]}}, "structure_relaxed_by_dft": {"cubic_cell_side_angstrom": 10.745, "positions_angstrom": {"In": [[2.572, 8.003, 0.258], [9.277, 7.743, 9.359], [1.42, 8.61, 7.993], [9.469, 6.104, 4.167], [6.416, 9.178, 8.473], [9.465, 8.986, 6.359], [5.738, 9.722, 0.729], [6.576, 4.755, 9.865]], "O": [[1.313, 0.831, 1.588], [7.618, 0.345, 8.291], [8.474, 5.846, 10.008], [5.679, 1.041, 4.538], [10.569, 2.137, 4.003], [2.668, 4.452, 8.658], [10.117, 9.479, 8.297], [2.747, 2.063, 6.635], [6.083, 9.763, 6.443], [5.209, 3.021, 10.008], [8.258, 1.598, 2.654], [7.817, 3.102, 9.461], [4.774, 5.781, 9.957], [0.68, 5.035, 3.736], [6.903, 0.797, 0.498], [5.116, 10.6, 9.479], [10.317, 3.689, 1.178], [9.034, 6.951, 2.193], [5.968, 3.731, 4.984], [4.444, 8.169, 1.024], [2.465, 7.117, 5.513], [8.595, 5.45, 6.194], [6.54, 5.569, 1.353], [8.646, 10.644, 5.354], [0.067, 7.753, 3.96], [0.018, 4.078, 8.934], [5.162, 7.519, 7.297], [1.829, 10.724, 4.221], [6.068, 6.461, 4.611], [8.205, 2.334, 6.374], [4.269, 5.523, 2.903], [0.199, 1.353, 7.253], [8.322, 7.843, 5.01], [10.032, 1.084, 10.429], [6.683, 9.875, 2.7], [3.112, 2.69, 4.02], [0.686, 4.057, 6.311], [1.162, 6.454, 0.557], [3.717, 4.879, 6.188], [2.136, 1.879, 9.516], [0.057, 6.822, 8.146], [5.592, 2.022, 7.229], [2.716, 7.155, 8.842], [2.386, 3.7, 1.071], [8.254, 4.554, 3.547], [4.541, 0.411, 2.065], [7.954, 7.948, 7.681], [1.792, 8.637, 2.22], [3.917, 8.74, 4.458], [2.942, 10.028, 7.331], [2.069, 9.643, 9.856], [7.193, 8.509, 10.387], [9.645, 9.91, 2.456], [0.768, 9.223, 6.045], [5.6, 3.202, 2.272], [6.236, 5.202, 7.651], [10.358, 8.735, 0.089]], "Sn": [[4.336, 2.895, 5.745], [6.313, 1.383, 2.535], [4.125, 5.848, 8.03], [6.932, 0.804, 6.195], [6.303, 4.845, 3.29], [6.982, 6.775, 6.36], [6.411, 1.611, 9.37], [1.399, 2.931, 7.905], [1.837, 8.663, 4.332], [10.591, 8.123, 1.943]], "Zn": [[1.277, 3.254, 4.427], [3.231, 0.282, 9.019], [10.034, 5.134, 7.406], [1.736, 5.448, 5.59], [9.613, 0.632, 8.594], [7.736, 6.958, 0.826], [8.213, 9.393, 3.736], [4.754, 6.296, 1.124], [0.993, 4.972, 1.794], [0.638, 10.471, 0.045], [2.841, 0.923, 2.772], [3.699, 3.681, 2.429], [4.267, 9.067, 6.383], [1.233, 5.73, 9.434], [4.127, 6.598, 4.575], [7.229, 3.901, 6.526], [0.89, 2.362, 0.473], [8.818, 0.537, 1.079], [5.063, 9.978, 3.756], [9.336, 3.174, 2.781], [1.73, 0.378, 6.186], [0.153, 0.457, 3.14], [9.349, 3.975, 10.293], [3.397, 3.4, 10.194], [9.789, 1.653, 5.656]]}}, "run_times": ["r²SCAN response to a field in our DFT code, 4 runs (100 to 102 atoms): 27 to 30 s each on one H100."]}